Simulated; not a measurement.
{"formula": "In2O3", "crystal": "In2O3", "space_group": "Ia-3", "property": "how much a point defect lowers the lattice thermal conductivity", "of": {"defect": "Cu on In's site", "site": "8a (0, 0, 0)", "charge": 0, "unpaired_electrons": 2, "guest's_distance_from_that_site_in_r²SCAN_Å": 0.0, "masses_amu": {"Cu": 63.5, "In": 114.8}, "1e20_per_cm3_as_percent_of_the_atoms": 0.13}, "series": ["Defects on In's site in In2O3, at a charge of 0, as scatterers of heat", "Cu on In's site in In2O3, at each charge, as a scatterer of heat", "Cu on In's site in different crystals, at a charge of 0, as a scatterer of heat"], "method": {"programs": "VASP 6.6.1 for the forces, phono3py 4.13 for three-phonon scattering and the Boltzmann equation, FourPhonon 1.3 for four-phonon scattering, and our own scripts for the sum over the three lowest branches, isotope scattering (by Tamura's formula), relaxations, force constants and T-matrix", "steps": ["The defect's spin and starting structure were taken from a separate search of ours in VASP, among several structures.", "It was relaxed in r²SCAN in supercells of 80 and 160 sites, and from r²SCAN's structure in HSE06 and in PBEsol in 80, each at that method's own lattice constants, with its spin held. Its distances and stretching constants are given for the large supercell in r²SCAN, and for the small one in the other two. ", "In each of those, force constants were calculated for the guest and its first neighbours, and for any far-moved or spin-bearing atoms and their neighbours, by moves of ±0.02 Å, with symmetry used for equivalent atoms. In r²SCAN's small supercell that was done for the nearest 13 atoms, out to about the second neighbours, and every method takes the outer ones' part from there. HSE06 and PBEsol take the change from the small supercell to the large one from r²SCAN. Further out, to about 9 Å, the change in the force constants comes from the defect's strain and the pure crystal's third-order constants.", "Each phonon's rate of scattering is the T-matrix's, which holds to all orders for one defect in an endless crystal (after Mingo and others, 2010). It's averaged over the defect's orientations, multiplied by the concentration, and added to the phonon's other rates. A rate that is given for a frequency is a weighted mean over the phonons within about 12% of it, each scaled to it as the fourth power (or within about 20% and as the square, for the pure crystal's). So near a sharp resonance it can be far from the rate at that very frequency. Mass and bonds interfere, so their separate parts don't add up to the whole. A resonance here is a frequency at which one scattering channel's phase shift rises through an odd multiple of π/2, where that channel scatters as strongly as it can. It may be sharp or very broad, and is counted only if the shift goes on by at least 0.1π before it falls back. The shifts are found with the crystal's spectrum smoothed over about 0.2% of its highest frequency, so a resonance that needs a sharper feature of that spectrum, such as a flat band's edge, isn't counted. In 200 tests on coarser grids of frequencies and wavevectors, 96% gave the same result within 3%. In the others the lowest resonance moved by up to 60%, or was found on only one grid.", "The pure crystal was relaxed in each method, at 0 K and with no thermal expansion. HSE06's was relaxed in r²SCAN with the hybrid's change in the forces and stress added, as found in a supercell of 80 atoms.", "Its harmonic force constants come from moving each atom by ±0.02 Å, in r²SCAN in a supercell of 160 atoms. HSE06's and PBEsol's are those, plus the method's own difference from r²SCAN in 80 atoms. Each supercell has one k-point, away from Γ, and a cutoff of 420 eV. The dipoles' long-range part has VASP's Born charges in PBEsol, and the electronic permittivity in r²SCAN from our DFT code. It's multiplied by 1.06 in HSE06 and 0.88 in PBEsol, as fitted to their distant force constants.", "Its third- and fourth-order constants were fitted to the forces in small, randomly shaken supercells, in r²SCAN and in PBEsol. HSE06 has no fit of its own. It takes r²SCAN's, with the third order multiplied by 1.03, the ratio of the two methods' cubic forces in one shaken supercell.", "The conductivity is the lattice's alone, with three-phonon, four-phonon and natural isotope scattering, and is a mean over directions unless one is named. Relaxation times were summed over a mesh of 343 wavevectors, except in the three lowest branches, which our own script summed over 6,000 distinct ones that crowd towards Γ. There the three- and four-phonon rates are interpolated, with the three-phonon ones near Γ calculated on meshes two and four times as fine. For longer waves than were calculated, both are taken to fall as the square of the frequency. What the full solution of the Boltzmann equation adds to the relaxation times' result was taken from a mesh of 125 wavevectors, and the tunnelling between branches was added."], "known_error": "This method missed our pass mark against measurements at 300 K. For 11 impurities that give few free carriers, r²SCAN's added thermal resistivity is typically off by a factor of 1.6, either way, where the mark was 1.5. The worst three are off by 2.5 to 3, and the conductivity itself typically by 22%. Of 21 pairs of their samples that differ clearly, 15 are in the right order. A twelfth impurity gave no result. No oxide is in that check. The change in the force constants is cut off beyond the nearest atoms, in every method alike. Against r²SCAN's own forces for a frozen sound wave, on ten dopants, that put the bonds' part of the scattering off by about 10% in the middle of the acoustic band, and by a typical factor of 1.5 (2.7 at worst) at the lowest frequencies tested, either way. Against published calculations of 12 defects, r²SCAN's added resistivity is within 40% for nine. For three shallow dopants it's about two to four times smaller than theirs, which we haven't explained."}, "results": {"r²SCAN": {"mean_conductivity_at_300_K_W_per_m_K": {"pure": 12.9, "1e17 per cm³": 12.9, "1e18 per cm³": 12.9, "1e19 per cm³": 12.8, "1e20 per cm³": 12.3, "1e21 per cm³": 9.81}, "defects_per_cm3_that_lower_it_by": {"a tenth": 2.7e+20, "half": "over 1e21"}, "with_1e20_defects_per_cm3": {"fall_at_300_K_percent": 4.3, "added_thermal_resistivity_at_300_K_m_K_per_kW": 3.5, "conductivity_at_300_K_with_part_of_the_scattering_W_per_m_K": {"the change of mass alone": 12.6, "the change of the bonds alone": 12.5}, "other_conductivities_W_per_m_K": {"at 200 K": {"pure": 22.4, "with_defects": 20.7}, "at 400 K": {"pure": 9.29, "with_defects": 9.01}, "at 600 K": {"pure": 6.12, "with_defects": 6.01}, "with boundaries that limit free paths to 20 nm, at 300 K": {"pure": 3.85, "with_defects": 3.68}, "with boundaries that limit free paths to 100 nm, at 300 K": {"pure": 6.41, "with_defects": 6.07}, "with boundaries that limit free paths to 1000 nm, at 300 K": {"pure": 10.1, "with_defects": 9.64}}, "below_which_half_of_the_heat_is_carried_by_relaxation_times_at_300_K": {"frequency_THz": {"pure": 1.6}, "free_path_nm": {"pure": 140}}, "mean_scattering_rates_of_phonons_at_300_K_per_ns": {"0.5 THz": {"by_the_defects": 0.011, "by_their_mass_alone": 0.0031, "by_their_bonds_alone": 0.0079, "in_the_pure_crystal": 4.0}, "1 THz": {"by_the_defects": 0.15, "by_their_mass_alone": 0.048, "by_their_bonds_alone": 0.11, "in_the_pure_crystal": 14}, "1.5 THz": {"by_the_defects": 0.69, "by_their_mass_alone": 0.24, "by_their_bonds_alone": 0.48, "in_the_pure_crystal": 30}, "2 THz": {"by_the_defects": 2.1, "by_their_mass_alone": 0.84, "by_their_bonds_alone": 1.6, "in_the_pure_crystal": 52}, "3 THz": {"by_the_defects": 22, "by_their_mass_alone": 8.7, "by_their_bonds_alone": 17, "in_the_pure_crystal": 110}, "4 THz": {"by_the_defects": 33, "by_their_mass_alone": 20, "by_their_bonds_alone": 23, "in_the_pure_crystal": 190}}}, "lowest_resonance": {"frequency_THz": 4.1}, "the_guest's_neighbours": [{"to": "6 O", "distance_Å": 2.07, "stretching_constant_eV_per_Å2": 1.8}], "In's_neighbours_in_the_pure_crystal": [{"to": "6 O", "distance_Å": 2.19, "stretching_constant_eV_per_Å2": 4.3}], "principal_stiffnesses_against_moving_that_atom_alone_eV_per_Å2": {"Cu": [10.9, 13.9, 13.9], "In in the pure crystal": [10.5, 19.1, 19.1]}}, "HSE06": {"mean_conductivity_at_300_K_W_per_m_K": {"pure": 12.3, "1e17 per cm³": 12.3, "1e18 per cm³": 12.3, "1e19 per cm³": 12.2, "1e20 per cm³": 11.8, "1e21 per cm³": 9.66}, "defects_per_cm3_that_lower_it_by": {"a tenth": 3.3e+20, "half": "over 1e21"}, "with_1e20_defects_per_cm3": {"fall_at_300_K_percent": 3.7, "added_thermal_resistivity_at_300_K_m_K_per_kW": 3.1, "conductivity_at_300_K_with_part_of_the_scattering_W_per_m_K": {"the change of mass alone": 12.1, "the change of the bonds alone": 12.0}, "other_conductivities_W_per_m_K": {"at 200 K": {"pure": 21.1, "with_defects": 19.8}, "at 400 K": {"pure": 8.93, "with_defects": 8.7}, "at 600 K": {"pure": 5.99, "with_defects": 5.9}, "with boundaries that limit free paths to 20 nm, at 300 K": {"pure": 3.85, "with_defects": 3.7}, "with boundaries that limit free paths to 100 nm, at 300 K": {"pure": 6.29, "with_defects": 6.0}, "with boundaries that limit free paths to 1000 nm, at 300 K": {"pure": 9.77, "with_defects": 9.36}}, "below_which_half_of_the_heat_is_carried_by_relaxation_times_at_300_K": {"frequency_THz": {"pure": 1.6}, "free_path_nm": {"pure": 130}}, "mean_scattering_rates_of_phonons_at_300_K_per_ns": {"0.5 THz": {"by_the_defects": 0.0091, "by_their_mass_alone": 0.0029, "by_their_bonds_alone": 0.0062, "in_the_pure_crystal": 4.2}, "1 THz": {"by_the_defects": 0.13, "by_their_mass_alone": 0.045, "by_their_bonds_alone": 0.084, "in_the_pure_crystal": 14}, "1.5 THz": {"by_the_defects": 0.59, "by_their_mass_alone": 0.23, "by_their_bonds_alone": 0.4, "in_the_pure_crystal": 32}, "2 THz": {"by_the_defects": 1.8, "by_their_mass_alone": 0.77, "by_their_bonds_alone": 1.3, "in_the_pure_crystal": 55}, "3 THz": {"by_the_defects": 20, "by_their_mass_alone": 8.1, "by_their_bonds_alone": 15, "in_the_pure_crystal": 120}, "4 THz": {"by_the_defects": 31, "by_their_mass_alone": 20, "by_their_bonds_alone": 25, "in_the_pure_crystal": 210}}}, "lowest_resonance": {"frequency_THz": 4.7}, "the_guest's_neighbours": [{"to": "6 O", "distance_Å": 2.06, "stretching_constant_eV_per_Å2": 1.8}], "In's_neighbours_in_the_pure_crystal": [{"to": "6 O", "distance_Å": 2.18, "stretching_constant_eV_per_Å2": 4.2}], "principal_stiffnesses_against_moving_that_atom_alone_eV_per_Å2": {"Cu": [11.9, 14.6, 14.6], "In in the pure crystal": [10.6, 19.2, 19.2]}}, "PBEsol": {"mean_conductivity_at_300_K_W_per_m_K": {"pure": 12.2, "1e17 per cm³": 12.2, "1e18 per cm³": 12.2, "1e19 per cm³": 12.1, "1e20 per cm³": 11.7, "1e21 per cm³": 9.28}, "defects_per_cm3_that_lower_it_by": {"a tenth": 2.7e+20, "half": "over 1e21"}, "with_1e20_defects_per_cm3": {"fall_at_300_K_percent": 4.4, "added_thermal_resistivity_at_300_K_m_K_per_kW": 3.8, "conductivity_at_300_K_with_part_of_the_scattering_W_per_m_K": {"the change of mass alone": 11.9, "the change of the bonds alone": 11.8}, "other_conductivities_W_per_m_K": {"at 200 K": {"pure": 21.1, "with_defects": 19.5}, "at 400 K": {"pure": 8.81, "with_defects": 8.54}, "at 600 K": {"pure": 5.85, "with_defects": 5.74}, "with boundaries that limit free paths to 20 nm, at 300 K": {"pure": 3.67, "with_defects": 3.5}, "with boundaries that limit free paths to 100 nm, at 300 K": {"pure": 6.1, "with_defects": 5.77}, "with boundaries that limit free paths to 1000 nm, at 300 K": {"pure": 9.62, "with_defects": 9.14}}, "below_which_half_of_the_heat_is_carried_by_relaxation_times_at_300_K": {"frequency_THz": {"pure": 1.5}, "free_path_nm": {"pure": 130}}, "mean_scattering_rates_of_phonons_at_300_K_per_ns": {"0.5 THz": {"by_the_defects": 0.013, "by_their_mass_alone": 0.0034, "by_their_bonds_alone": 0.0094, "in_the_pure_crystal": 4.2}, "1 THz": {"by_the_defects": 0.17, "by_their_mass_alone": 0.052, "by_their_bonds_alone": 0.12, "in_the_pure_crystal": 14}, "1.5 THz": {"by_the_defects": 0.77, "by_their_mass_alone": 0.27, "by_their_bonds_alone": 0.56, "in_the_pure_crystal": 31}, "2 THz": {"by_the_defects": 2.4, "by_their_mass_alone": 0.94, "by_their_bonds_alone": 1.8, "in_the_pure_crystal": 56}, "3 THz": {"by_the_defects": 25, "by_their_mass_alone": 9.4, "by_their_bonds_alone": 20, "in_the_pure_crystal": 120}, "4 THz": {"by_the_defects": 39, "by_their_mass_alone": 20, "by_their_bonds_alone": 21, "in_the_pure_crystal": 190}}}, "lowest_resonance": {"frequency_THz": 4.5}, "the_guest's_neighbours": [{"to": "6 O", "distance_Å": 2.06, "stretching_constant_eV_per_Å2": 1.9}], "In's_neighbours_in_the_pure_crystal": [{"to": "6 O", "distance_Å": 2.19, "stretching_constant_eV_per_Å2": 4.2}], "principal_stiffnesses_against_moving_that_atom_alone_eV_per_Å2": {"Cu": [10.0, 13.0, 13.0], "In in the pure crystal": [9.8, 18.2, 18.2]}}}, "agreement": "At 300 K, 1e20 of these defects per cm³ lower the mean conductivity by 4.3% in r²SCAN, 3.7% in HSE06 and 4.4% in PBEsol. So the methods agree closely on the added resistivity, whose largest value is 1.20 times the smallest. Beside that of the In that it replaces, the guest's mean stiffness is 21% lower in r²SCAN, 16% lower in HSE06 and 22% lower in PBEsol. In every method the changes of mass and of the bonds scatter about equally. The lowest resonance is at 4.1 THz in r²SCAN, 4.7 THz in HSE06 and 4.5 THz in PBEsol.", "structure": {"host": {"cell_in_Å": {"r²SCAN": {"a": 10.176}, "HSE06": {"a": 10.151}, "PBEsol": {"a": 10.17}}, "sites_in_r²SCAN": [["In", "8a", 0.0, 0.0, 0.0], ["In", "24d", 0.2838, 0.0, 0.25], ["O", "48e", 0.0954, 0.1402, 0.6321]], "starting_structure": "a measured one from the Crystallography Open Database"}, "the_guest's_place_in_r²SCAN_as_fractions_of_the_cell": [0.0, 0.0, 0.0], "nearby_atoms_in_r²SCAN_in_Å_from_the_guest_with_x_along_a_and_y_in_the_plane_of_a_and_b": [["Cu", 0.0, 0.0, 0.0], ["O", 0.88, -1.34, -1.3], ["O", -1.3, 0.88, -1.34], ["O", -1.34, -1.3, 0.88], ["O", -0.88, 1.34, 1.3], ["O", 1.3, -0.88, 1.34], ["O", 1.34, 1.3, -0.88], ["In", 2.16, 0.03, -2.5], ["In", -2.16, -0.03, 2.5], ["In", -2.5, 2.16, 0.03], ["In", 2.5, -2.16, -0.03], ["In", 0.03, -2.5, 2.16], ["In", -0.03, 2.5, -2.16]]}, "notes": {"on all the methods": ["These values are for this defect alone, spread at random, with no clusters or precipitates. The higher concentrations may be far more than the crystal can dissolve.", "Scattering by the defect's spin, or by its hopping between equivalent distortions, is left out.", "Spin–orbit coupling is left out.", "In r²SCAN, the added resistivity at 1e20 per cm³ changes by 2.9% without the finest mesh of wavevectors, by relaxation times, and by 12% if the second neighbours' own force constants come from the strain alone.", "The pure crystal's own force constants and scattering rates were calculated once beforehand, in 3,267 core-hours, which the runs below leave out."]}, "run_times": ["r²SCAN relaxation in VASP, 2 runs (80 to 160 atoms): 1,421 to 20,479 s each on 32 vCPUs (AMD EPYC).", "r²SCAN force constants in VASP, 4 runs (80 to 160 atoms): 968 to 6,287 s each on 32 vCPUs (AMD EPYC).", "the change in the force constants, and the supercell's stability, 4 runs: 2 s each on 4 vCPUs (AMD EPYC, Intel Xeon).", "the T-matrix, and the Boltzmann equation in phono3py, 3 runs: 284 to 434 s each on 16 vCPUs (AMD EPYC).", "the scattering's phase shifts, for any resonances, 3 runs: 72 to 106 s each on 16 vCPUs (AMD EPYC, Intel Xeon).", "HSE06 relaxation in VASP (80 atoms): 1,346 s on 32 vCPUs (AMD EPYC).", "HSE06 single point, with the orbitals' phases, in VASP (80 atoms): 755 s on 32 vCPUs (Intel Xeon).", "HSE06 force constants in VASP, 2 runs (80 atoms): 4,249 to 4,507 s each on 32 vCPUs (AMD EPYC, Intel Xeon).", "PBEsol relaxation in VASP (80 atoms): 468 s on 16 vCPUs (AMD EPYC).", "PBEsol force constants in VASP (80 atoms): 1,750 s on 16 vCPUs (AMD EPYC)."]}